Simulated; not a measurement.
{"formula": "FeCo2Zn", "space_group": "P4/mmm", "property": "electric field gradients and quadrupole couplings", "method": {"name": "r²SCAN", "program": "dft", "known_error": "In our tests on 74 crystals, none a known magnet or with a U, 83 quadrupole couplings lay typically 10% from the measured ones, but small ones can be far off, and in four salts with nearly degenerate d orbitals Fe's Mössbauer splittings were mostly 1.6 to 3 times too large."}, "notes": ["The gradients are for atoms at rest. Vzz is the tensor's principal value of largest size. A coupling is the size of eQVzz/h, for the isotope's tabulated quadrupole moment Q (Stone, IAEA, INDC(NDS)-0833, 2021).", "The gradients are those of the magnetic state, whose order, uneven filling of the orbitals or slight distortion can give a site a gradient or an asymmetry that the structure's symmetry forbids. Where it makes a site's atoms differ, the largest is given. An NQR line leaves out the hyperfine field of that order, which would split it.", "The remaining notes are on the crystal's structure and ground state.", "r²SCAN puts the magnetic metals Cr, Fe and Co too low in energy beside many of their compounds, so one that has been made can seem unstable, most of all where that element is among its competing phases.", "r²SCAN can give a metal moments that are too large, or that the real one lacks, and can choose the wrong order."], "caution": "Some of these results are doubtful; see the notes after them.", "values": {"sites": {"Fe": {"Vzz_1e21_V_per_m2": -3.47, "asymmetry": 0.0}, "Co": {"Vzz_1e21_V_per_m2": 4.36, "asymmetry": 0.56, "Vzz_axis": "along c", "isotope": "59Co", "quadrupole_coupling_size_MHz": 44.3, "highest_NQR_line_MHz": 9.18}, "Zn": {"Vzz_1e21_V_per_m2": 1.44, "asymmetry": 0.0, "isotope": "67Zn", "quadrupole_coupling_size_MHz": 4.26, "highest_NQR_line_MHz": 1.28}}}, "structure": {"cell": {"a": 3.93, "c": 3}, "sites": [["Fe", "1a", 0, 0, 0], ["Co", "2e", 0, 0.5, 0.5], ["Zn", "1c", 0.5, 0.5, 0]], "relaxed_in": "r²SCAN", "starting_structure": "a calculated one from the Alexandria database"}, "ground_state": {"method": "r²SCAN", "program": "dft", "energy_above_hull_meV_per_atom": 100, "magnetic_order": "ferromagnetic"}, "notes_on_the_results": {"notes": ["By Löwdin's projections, Co's d orbitals hold 7.88 electrons, and dxy + dx²−y² − (dxz + dyz)/2 − dz² is +0.11, with z along the axis of Vzz. These counts move charge from anions to cations, so they compare only between sites with like neighbours, and to about 0.03 electron. A positive imbalance makes Vzz more positive, but uneven p orbitals, which aren't counted, often outweigh it.", "At Fe and Zn, a coarser mesh of k-points may change the gradient by up to a quarter, or by 0.04 × 10²¹ V/m² where it is small.", "The remaining notes are on the crystal's structure and ground state.", "Another structure of this formula, one built by analogy with a form of FeRh₂Zn, in space group Fm-3m, lies 12 meV per atom below the crystal."]}, "run_times": {"this_property": ["r²SCAN single point with electric field gradients, 2 runs (4 atoms, spin-polarised): 39 s (8,550 k-points) and 1.8 min (20,384 k-points) on 16 vCPUs (Intel Xeon).", "r²SCAN single point (4 atoms, 4,320 k-points, spin-polarised): 3.1 min on 4 vCPUs (Intel Xeon).", "Together these used 51 vCPU-minutes."]}}